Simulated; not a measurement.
{"material": "amorphous SiO₂/largely crystalline HfO₂ with an oxide layer of Nb, at 3.6×10¹⁴ cations/cm²", "family": "thinner and thicker dipole layers between amorphous silica and largely crystalline hafnia", "design": {"dopant": "Nb", "codopant": null, "share": 50, "cations": 4}, "added_cations_1e14_per_cm2": {"Nb": 3.63}, "method": "Learned potentials made this structure. NEP89 quenched the two films, and PET-MAD relaxed them, and then, with every mass set to 25 u, melted the middle of the stack at 5000 K, held it at 3200 K for 4.5 ps, cooled it to 1400 K in 9 ps and then to 100 K, and relaxed it. r²SCAN at 500 eV (PAW, Γ point, dipole correction) then relaxed it for up to 12 steps, towards 0.12 eV/Å. Atoms tagged 0 stayed where the potentials put them, and those tagged 2 moved as one body. The undoped stacks' and crystalline oxides' values were calculated beforehand in the DFT code, with the same PAW files. A threshold shift is the vacuum step of a blank, which is the same stack with a layer of HfO₂, less this stack's. The blank's layer has as many cations as this one. What HSE06 adds to the blank is taken from a blank with eight. No cell was tested for whether bonds still join the silica to the hafnia.", "check_against_measurements": "At this dose the method failed its check. With La, Al and Y, mean shifts from the blank were 0.165 V off, where predicting no shift gives 0.166, though the three came out in the measured order. From the stack with no layer, which wasn't the check's zero, they were 0.05 V off. The measured values were interpolated or scaled from other doses, and the other elements and quantities are unchecked at this one. No measured shift was compared for Nb.", "limits": "There is no silicon channel, gate metal or fixed charge, and the layer was put at the interface by hand. The potentials have no explicit long-range electrostatics. PET-MAD's energies favour large dipoles more than r²SCAN's do, so it probably exaggerates differences between layers. The slab's free faces can set its gap. The melt's height is fixed by an assumed volume for each oxide, which the added thickness mostly repeats.", "note": "This is one small glass. Its step scatters from glass to glass by 0.6 to 1.2 V, depending on the layer, so only the mean of many is a prediction. A state's shares are as the DFT code divides it among the atoms, and another division would give other shares.", "zero_of_the_shifts": "The blank only adds HfO₂ to HfO₂, which should shift nothing, yet its vacuum step lies 0.21 ± 0.05 V from that of the stack with no layer, for an unknown cause. So the zero of these shifts is unsure by about that much, and those from the blank were mostly more negative than the measured ones.", "threshold_shift_of_all_cells_V": {"mean": -0.245, "standard_error": 0.067, "cells": 128, "mean_from_the_stack_with_no_layer": -0.032}, "r2SCAN": {"vacuum_step_hafnia_less_silica_eV": -0.738, "slab_gap_eV": 2.815, "highest_filled_state_shares": {"O": 0.95, "Si": 0.0, "Hf": 0.05, "Nb": 0.0}, "lowest_empty_state_shares": {"O": 0.32, "Si": 0.0, "Hf": 0.04, "Nb": 0.64}, "threshold_shift_V": -0.65, "largest_force_left_eV_per_angstrom": 0.108, "dopants": {"Nb": {"effective_coordination_number": 5.23, "oxygen_bond_angstrom": 1.958, "share_of_its_oxygens_on_Si": 0.15, "share_of_its_oxygens_on_Hf": 0.85}}, "Si_O_Si_bridges": 45, "oxygens_on_one_Si": 6, "O_O_bonds": 0}, "structure_from_the_learned_potentials": {"cell_angstrom": [10.5, 10.5, 28.0], "elements": "O O Si O Si O O O O O Si Si O O O O O O O Si O O Si O O O O O Si O O O O Si O Si O Si O O Si O O O Si O O O Si O Si Si Si Si Si O O O O O O O O O Si Si Si Si O Si O Si O O O Hf O O O O O O O Hf Hf O O O O O Hf Hf O O O O O O Hf Hf O O Hf O Hf O O Hf Hf O Hf Hf O O Hf O Hf O O Hf O O O O O O Hf O Hf O O Hf O O O Hf O Hf Hf O O Hf Hf O O O Nb O Nb O O O Nb O O Nb O O", "tags": "11101100100001111100010011001010101110101001101101000000001100000111111121221212111222211121221111211111122112211222122221212222112211121122211211111111111111", "positions_angstrom": [[0.238, 8.402, 15.954], [10.386, 4.724, 9.521], [1.206, 0.774, 9.15], [2.556, 7.418, 8.56], [8.963, 1.124, 14.399], [2.553, 3.54, 11.854], [2.048, 0.667, 7.733], [3.734, 3.728, 5.799], [1.267, 9.704, 9.624], [0.396, 8.59, 7.515], [4.088, 7.032, 8.209], [5.14, 9.681, 6.68], [4.251, 5.845, 7.122], [8.762, 7.295, 16.875], [5.207, 0.368, 11.357], [8.145, 4.177, 12.015], [0.411, 7.288, 9.891], [0.864, 5.609, 11.891], [7.866, 5.01, 7.41], [4.957, 4.532, 6.484], [5.914, 10.472, 7.882], [8.346, 10.371, 8.971], [1.022, 4.642, 8.373], [4.654, 8.32, 7.42], [7.302, 1.69, 10.446], [6.518, 8.963, 10.12], [7.579, 8.41, 7.711], [7.849, 2.363, 8.15], [7.505, 3.104, 13.029], [9.134, 9.117, 5.638], [7.368, 3.924, 14.404], [1.551, 3.405, 7.461], [7.092, 4.461, 9.718], [1.189, 8.236, 8.863], [6.05, 2.62, 12.491], [10.388, 5.959, 10.626], [4.544, 8.222, 11.57], [7.139, 3.821, 8.23], [3.535, 5.911, 11.716], [9.204, 5.132, 5.267], [2.336, 5.051, 12.399], [6.347, 9.361, 5.605], [3.873, 10.435, 6.007], [2.421, 4.428, 9.402], [5.709, 9.346, 11.465], [7.524, 7.031, 5.524], [6.241, 6.09, 11.627], [10.171, 1.473, 9.303], [2.306, 0.413, 6.149], [2.127, 1.765, 10.025], [7.704, 5.474, 5.862], [7.001, 9.549, 8.705], [0.225, 5.644, 5.655], [2.143, 3.384, 5.919], [7.676, 8.526, 6.085], [5.615, 3.677, 7.7], [6.231, 4.824, 5.455], [2.024, 1.841, 5.416], [4.886, 6.601, 9.517], [10.393, 1.671, 15.024], [0.423, 7.21, 5.199], [0.58, 5.734, 7.248], [1.295, 9.807, 5.483], [1.266, 4.502, 5.09], [0.193, 8.676, 5.924], [4.794, 6.668, 11.124], [7.543, 5.287, 11.026], [8.504, 1.419, 9.3], [8.819, 6.279, 10.895], [5.768, 1.882, 11.072], [4.565, 2.716, 10.31], [2.942, 3.129, 10.325], [9.106, 6.922, 21.075], [9.532, 10.057, 14.308], [7.356, 9.675, 22.849], [5.609, 8.386, 22.469], [3.901, 5.533, 19.302], [2.11, 4.402, 20.885], [4.955, 5.19, 16.984], [3.86, 1.992, 22.908], [4.169, 7.373, 14.871], [9.314, 10.413, 17.076], [5.004, 8.278, 17.424], [9.112, 3.143, 22.473], [0.358, 0.558, 21.375], [5.614, 4.394, 20.888], [0.362, 1.992, 22.902], [2.38, 7.096, 16.701], [7.094, 3.022, 18.581], [4.729, 9.794, 15.174], [9.107, 8.387, 22.468], [9.165, 9.461, 18.86], [3.853, 9.676, 22.843], [7.357, 7.234, 22.896], [7.173, 5.664, 19.205], [9.276, 2.761, 17.286], [3.881, 0.303, 19.282], [7.28, 9.26, 15.515], [7.358, 5.803, 21.369], [7.642, 1.372, 17.364], [0.353, 0.382, 19.273], [10.234, 4.129, 14.848], [6.671, 6.864, 17.472], [2.009, 4.486, 16.718], [2.106, 1.139, 18.621], [3.855, 7.236, 22.895], [3.858, 4.432, 22.841], [2.197, 4.438, 18.835], [8.544, 5.229, 15.258], [0.354, 9.678, 22.84], [3.856, 5.805, 21.369], [3.422, 5.636, 15.725], [3.692, 2.952, 18.684], [7.362, 1.99, 22.91], [3.859, 0.558, 21.381], [0.36, 4.433, 22.836], [0.4, 6.898, 17.46], [5.612, 9.645, 20.89], [2.109, 6.925, 21.071], [5.612, 3.14, 22.476], [2.111, 1.672, 21.087], [6.704, 6.837, 15.32], [5.608, 6.919, 21.079], [1.648, 1.652, 16.629], [2.106, 9.648, 20.885], [9.11, 4.397, 20.886], [2.111, 3.144, 22.471], [5.611, 1.669, 21.094], [0.692, 10.465, 15.888], [7.51, 0.353, 19.226], [9.109, 1.673, 21.089], [7.36, 0.555, 21.382], [0.526, 5.63, 19.166], [7.306, 8.421, 18.633], [2.162, 9.606, 14.782], [2.107, 8.388, 22.464], [0.97, 2.924, 18.624], [5.62, 9.81, 18.695], [0.357, 5.807, 21.363], [7.363, 4.431, 22.844], [9.102, 9.648, 20.889], [8.699, 4.344, 18.561], [5.304, 4.108, 18.74], [0.358, 7.237, 22.891], [7.742, 1.371, 15.38], [6.518, 9.043, 12.863], [3.278, 8.875, 16.056], [2.246, 9.873, 17.329], [8.961, 8.358, 15.24], [0.097, 8.161, 18.827], [9.968, 5.094, 17.021], [8.569, 1.849, 13.023], [0.398, 3.25, 16.353], [9.082, 6.912, 14.136], [2.604, 5.1, 13.995], [5.876, 8.448, 14.561], [5.822, 0.655, 17.313], [7.545, 5.001, 16.965]]}, "structure_after_r2SCAN": {"cell_angstrom": [10.5, 10.5, 28.0], "elements": "O O Si O Si O O O O O Si Si O O O O O O O Si O O Si O O O O O Si O O O O Si O Si O Si O O Si O O O Si O O O Si O Si Si Si Si Si O O O O O O O O O Si Si Si Si O Si O Si O O O Hf O O O O O O O Hf Hf O O O O O Hf Hf O O O O O O Hf Hf O O Hf O Hf O O Hf Hf O Hf Hf O O Hf O Hf O O Hf O O O O O O Hf O Hf O O Hf O O O Hf O Hf Hf O O Hf Hf O O O Nb O Nb O O O Nb O O Nb O O", "tags": "11101100100001111100010011001010101110101001101101000000001100000111111121221212111222211121221111211111122112211222122221212222112211121122211211111111111111", "positions_angstrom": [[-0.072, 8.514, 16.097], [10.372, 4.715, 9.508], [1.201, 0.779, 9.154], [2.556, 7.418, 8.56], [8.709, 1.224, 14.557], [2.551, 3.57, 11.856], [2.048, 0.667, 7.733], [3.734, 3.728, 5.799], [1.273, 9.706, 9.622], [0.396, 8.59, 7.515], [4.088, 7.032, 8.209], [5.14, 9.681, 6.68], [4.251, 5.845, 7.122], [8.48, 7.346, 16.949], [5.166, 0.402, 11.326], [8.069, 4.227, 12.062], [0.403, 7.281, 9.877], [0.826, 5.61, 11.881], [7.866, 5.01, 7.41], [4.957, 4.532, 6.484], [5.914, 10.472, 7.882], [8.338, 10.383, 8.969], [1.022, 4.642, 8.373], [4.654, 8.32, 7.42], [7.287, 1.71, 10.458], [6.516, 8.996, 10.14], [7.579, 8.41, 7.711], [7.849, 2.363, 8.15], [7.368, 3.202, 13.083], [9.134, 9.117, 5.638], [7.168, 4.05, 14.433], [1.551, 3.405, 7.461], [7.089, 4.456, 9.72], [1.189, 8.236, 8.863], [5.955, 2.681, 12.471], [10.363, 5.957, 10.609], [4.463, 8.253, 11.473], [7.139, 3.821, 8.23], [3.502, 5.94, 11.775], [9.204, 5.132, 5.267], [2.288, 5.069, 12.43], [6.347, 9.361, 5.605], [3.873, 10.435, 6.007], [2.405, 4.449, 9.4], [5.64, 9.37, 11.455], [7.524, 7.031, 5.524], [6.204, 6.122, 11.611], [10.162, 1.472, 9.311], [2.306, 0.413, 6.149], [2.111, 1.786, 10.022], [7.704, 5.474, 5.862], [7.001, 9.549, 8.705], [0.225, 5.644, 5.655], [2.143, 3.384, 5.919], [7.676, 8.526, 6.085], [5.615, 3.677, 7.7], [6.231, 4.824, 5.455], [2.024, 1.841, 5.416], [4.857, 6.566, 9.517], [10.114, 1.775, 15.228], [0.423, 7.21, 5.199], [0.58, 5.734, 7.248], [1.295, 9.807, 5.483], [1.266, 4.502, 5.09], [0.193, 8.676, 5.924], [4.746, 6.68, 11.121], [7.505, 5.311, 11.025], [8.491, 1.426, 9.315], [8.794, 6.279, 10.863], [5.737, 1.912, 11.059], [4.543, 2.74, 10.276], [2.927, 3.153, 10.327], [8.815, 7.045, 21.235], [9.267, 10.161, 14.458], [7.065, 9.798, 23.009], [5.318, 8.509, 22.629], [3.602, 5.664, 19.456], [1.82, 4.525, 21.045], [4.655, 5.341, 17.134], [3.569, 2.115, 23.068], [3.903, 7.47, 15.007], [9.011, 10.536, 17.221], [4.683, 8.401, 17.578], [8.822, 3.266, 22.633], [0.067, 0.681, 21.535], [5.323, 4.517, 21.048], [0.071, 2.115, 23.062], [2.075, 7.206, 16.783], [6.766, 3.134, 18.697], [4.448, 9.879, 15.262], [8.816, 8.51, 22.628], [8.87, 9.62, 19.017], [3.562, 9.799, 23.003], [7.066, 7.357, 23.056], [6.86, 5.781, 19.331], [8.981, 2.858, 17.457], [3.607, 0.431, 19.435], [6.999, 9.359, 15.608], [7.067, 5.926, 21.529], [7.324, 1.478, 17.49], [0.064, 0.51, 19.419], [10.006, 4.246, 15.022], [6.382, 6.972, 17.58], [1.734, 4.602, 16.852], [1.832, 1.257, 18.784], [3.564, 7.359, 23.055], [3.567, 4.554, 23.001], [1.897, 4.574, 18.996], [8.305, 5.327, 15.388], [0.063, 9.8, 23.0], [3.566, 5.928, 21.529], [3.145, 5.729, 15.836], [3.395, 3.079, 18.844], [7.071, 2.113, 23.07], [3.568, 0.681, 21.541], [0.069, 4.556, 22.996], [0.096, 7.01, 17.593], [5.321, 9.768, 21.05], [1.818, 7.047, 21.231], [5.322, 3.263, 22.636], [1.82, 1.795, 21.247], [6.416, 6.963, 15.435], [5.317, 7.041, 21.239], [1.382, 1.761, 16.803], [1.815, 9.771, 21.045], [8.819, 4.52, 21.046], [1.82, 3.267, 22.631], [5.32, 1.792, 21.254], [0.418, 10.555, 16.067], [7.208, 0.489, 19.372], [8.818, 1.796, 21.249], [7.069, 0.678, 21.542], [0.275, 5.787, 19.326], [7.032, 8.545, 18.717], [1.882, 9.704, 14.964], [1.816, 8.511, 22.624], [0.68, 3.052, 18.771], [5.328, 9.916, 18.851], [0.066, 5.93, 21.523], [7.072, 4.554, 23.004], [8.811, 9.77, 21.049], [8.363, 4.442, 18.691], [4.993, 4.243, 18.908], [0.068, 7.36, 23.051], [7.466, 1.506, 15.501], [6.308, 9.08, 12.93], [3.015, 8.966, 16.221], [1.961, 9.962, 17.493], [8.673, 8.437, 15.335], [-0.256, 8.272, 18.937], [9.685, 5.181, 17.211], [8.404, 1.935, 13.155], [0.122, 3.338, 16.542], [8.831, 6.98, 14.237], [2.47, 5.131, 14.039], [5.59, 8.553, 14.642], [5.532, 0.713, 17.428], [7.25, 5.097, 17.069]]}, "run_times": ["melt and quench of 2 cells with the learned potential PET-MAD, 64 runs (158 atoms): 1,985 to 5,702 s each on 4 vCPUs (AMD EPYC, Intel Xeon).", "r²SCAN relaxation, 128 runs (158 atoms): 85 to 743 s each on 16 vCPUs (AMD EPYC, Intel Xeon).", "HSE06 single point, 4 runs (158 atoms): 402 to 542 s each on 16 vCPUs (AMD EPYC)."]}